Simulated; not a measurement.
{"formula": "Ce5AmN6", "space_group": "C2/m", "property": "relaxed structure and formation energy", "method": {"name": "r²SCAN", "program": "dft", "known_error": "On compounds of Pa to Cm in our tests, with or without rVV10, it missed over 50 measured formation enthalpies by 0.07 to 0.08 eV per atom and 147 volumes by 2.2% on average."}, "notes": ["DFT took every step of the relaxation. No distortion of lower symmetry was looked for, except any that an order of spins or orbitals brings, so the crystal may be unstable against one.", "The values with spin–orbit coupling rest on a further run, with no atom moved and the spins started along c. All the others leave it out. With Pa to Cm we haven't tested the coupling's effect on the formation energy against measurement, and it can differ much between functionals and between programs.", "The hull is built from a list of measured and predicted phases of these elements, in the same method. Most of those were relaxed by a learned potential and then loosely by DFT, which in a few left the potential's cell as it was.", "In our tests the cohesive energies of Th to Cm missed by up to 1 eV per atom.", "The density takes Am's mass number as 243.", "The states at the Fermi level are averaged over about 0.1 eV.", "A label such as Ce1 counts that element's sites, in the structure's order.", "The formation energy is relative to fcc Ce, distorted double hcp Am (antiferromagnetic in r²SCAN, unlike the real metal) and N₂ molecules.", "Our list of phases has no other structure of this formula, so none was compared.", "Nearly all the compounds of Am from which the hull is built are copies of like elements' compounds, so a missing competing phase is likelier than usual.", "r²SCAN leaves the 4f electron of trivalent Ce at the Fermi level, which can make an insulator a metal. A partly filled 4f shell has several states in r²SCAN, and a calculation can end in one that is up to 0.1 eV per atom above the lowest.", "A partly filled 5f shell has several states in r²SCAN, and a calculation can end in one that is up to 0.1 eV per atom above the lowest, with another gap and another ranking of the magnetic orders. In our tests, r²SCAN's volumes for metals with moments on americium ran from 4 to 15% too large. In our tests against measurement, r²SCAN bound trivalent americium too weakly, by about 0.8 eV for each Am atom, and tetravalent by 0.4. So it can make americium divalent where it really isn't.", "The moments on americium are the spins alone, without the orbital moment. In trivalent americium, the usual kind, the orbital moment cancels the spin, so americium may really have no moment.", "Americium has no stable isotope, so this crystal is radioactive.", "DFT can miss strong correlation in the 5f bands of americium, so the real states at the Fermi level may be quite different.", "r²SCAN can give a metal moments that are too large, or that the real one lacks, and can choose the wrong order.", "The moment on Ce is the spin alone, without the orbital moment, which opposes the spin and is usually larger."], "caution": "Some of these results are doubtful; see the notes after them.", "structure": {"cell": {"a": 6.199, "b": 10.735, "c": 6.212, "beta": 109.42}, "sites": [["Ce", "2a", 0, 0, 0], ["Ce", "4g", 0, 0.334, 0], ["Ce", "4h", 0, 0.1669, 0.5], ["Am", "2d", 0, 0.5, 0.5], ["N", "4i", 0.2434, 0, 0.7523], ["N", "8j", 0.2547, 0.3298, 0.7534]], "relaxed_in": "r²SCAN", "before_relaxation": {"source": "a guess, made by putting other elements into another crystal's structure, with its cell estimated from like compounds, by learned potentials and a fit to DFT's volumes", "space_group": "C2/m", "cell": {"a": 6.159, "b": 10.668, "c": 6.16, "beta": 109.45}, "sites": [["Ce", "2a", 0, 0, 0], ["Ce", "4g", 0, 0.3333, 0], ["Ce", "4h", 0, 0.1667, 0.5], ["Am", "2d", 0, 0.5, 0.5], ["N", "4i", 0.2514, 0, 0.7489], ["N", "8j", 0.2488, 0.3342, 0.749]]}}, "values": {"formation_energy_eV_per_atom": -1.633, "energy_above_hull_meV_per_atom": 2, "cohesive_energy_eV_per_atom": 5.87, "band_gap_eV": 0.0, "states_at_fermi_level_per_eV_per_atom": 0.87, "unenhanced_sommerfeld_coefficient_mJ_per_K2_per_mol_of_atoms": 2.05, "density_g_per_cm3": 8.75, "volume_Å3_per_atom": 16.24, "magnetic_order": "antiferromagnetic", "kind_of_order_is_decided_in_this_method": true, "net_moment_μB_per_formula_unit": 0.0, "formation_energy_with_spin_orbit_eV_per_atom": -1.65, "band_gap_with_spin_orbit_eV": 0.0, "states_at_fermi_level_with_spin_orbit_per_eV_per_atom": 0.9, "dimensions_of_bonding": 3, "is_polar": false, "nearest_neighbours_Å": {"Ce–N": 2.49, "Am–N": 2.58}, "neighbours": {"Ce1": "6 N (2 at 2.49 and 4 at 2.54 Å), 10 Ce (4 at 3.58 and 6 at 3.59 Å) and 2 Am at 3.58 Å [CeN₆ octahedron]", "Ce2": "6 N (2 at 2.49 and 4 at 2.54 Å), 10 Ce (1 at 3.56, 4 at 3.58 and 5 at 3.59 Å) and 2 Am at 3.58 Å [CeN₆ octahedron]", "Ce3": "6 N (4 at 2.52 and 2 at 2.53 Å), 3 Am at 3.58 Å and 9 Ce (5 at 3.58 and 4 at 3.59 Å) [CeN₆ octahedron]", "Am": "6 N at 2.58 Å and 12 Ce at 3.58 Å [AmN₆ octahedron]", "N1": "5 Ce (1 at 2.49, 2 at 2.52 and 2 at 2.54 Å) and 1 Am at 2.58 Å", "N2": "5 Ce at 2.49 to 2.54 Å and 1 Am at 2.58 Å"}, "lowest_mixture_of_other_formulas": [{"formula": "CeN", "space_group": "Fm-3m", "share_of_atoms": 0.667, "formation_energy_eV_per_atom": -1.7, "structure_is_from": "the Materials Project"}, {"formula": "CeAmN2", "space_group": "R-3m", "share_of_atoms": 0.333, "formation_energy_eV_per_atom": -1.504, "structure_is_by_analogy": true}], "energy_above_that_mixture_meV_per_atom": 2}, "notes_on_the_results": {"notes": ["Through their 6 N, Ce1 and Ce2 each share edges with 10 Ce and 2 Am, and corners with 4 Ce (Ce–N–Ce 178°) and 2 Am. Through its 6 N, Ce3 shares edges with 9 Ce and 3 Am, and corners with 6 Ce (Ce–N–Ce 178°). Through its 6 N, Am shares edges with 12 Ce, and corners with 6 Ce.", "The relaxed crystal is itself among the listed phases, one built by analogy with a form of Ce₅PuN₆.", "In its magnetic order, a distortion shifts atoms by up to 0.01 Å, which is averaged out in the structure that is given."]}, "run_times": {"relaxation_and_ground_state": ["r²SCAN single point (12 atoms, 60 k-points, spin-polarised): 56 s on 4 vCPUs (Intel Xeon).", "r²SCAN single point, 51 runs (spin-polarised): from 38 s (12 atoms, 252 k-points, light settings) to 29 min (24 atoms, 144 k-points, light settings) on 16 vCPUs, summing to 2.9 h.", "r²SCAN single point, 2 runs (24 atoms, spin-polarised, light settings): 3.4 min (144 k-points) and 13 min (147 k-points) on 32 vCPUs.", "r²SCAN relaxation, 2 runs (spin-polarised): 3.8 min (12 atoms, 6×6×6 k-mesh, 7 steps) and 30 min (24 atoms, 256 k-points, 6 steps) on 16 vCPUs (Intel Xeon).", "r²SCAN single point with band energies (24 atoms, 256 k-points, bands at 180 k-points, spin-polarised): 6.3 min on 16 vCPUs (AMD EPYC).", "r²SCAN single point with density of states (24 atoms, 54 k-points, 432-point k-mesh for the density of states, spin-polarised): 6.3 min on 16 vCPUs (Intel Xeon).", "r²SCAN+SOC single point with density of states (24 atoms, 54 k-points, 432-point k-mesh for the density of states): 55 min on 16 vCPUs (Intel Xeon).", "Together these used 82 vCPU-hours."]}}